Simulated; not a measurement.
{"material": "amorphous C₅₈H₃₂B₁₀ at 2.536 g/cm³", "nominal_atomic_percent": {"B": 10.0, "C": 58.0, "H": 32.0}, "how_its_cells_were_made": "Learned potentials (NEPs) cooled 6 melts of about 129 atoms (starting temperature 4000 K) at 35 to 560 K/ps, at the stated density. Of several coolings of each, the amorphous one of lowest energy was annealed by the learned potential PET-MAD. The amorphous ones were 6 from NEP89. VASP, in r²SCAN+rVV10 without spin, then relaxed each glass's atoms at 0 K. Springs hindered gas molecules from forming while it was hot. The density is an input. So fast a quench leaves far more dangling bonds than a real film has, and the composition may really crystallise or unmix.", "cell": "Number 5 of 6. One cell's values scatter about the glass's.", "atoms_in_the_cell": {"B": 12, "C": 75, "H": 42}, "structure": {"method": "A learned potential's quench, last relaxed in r²SCAN+rVV10 by our DFT code.", "cubic_cell_side_angstrom": 8.89, "positions_angstrom": {"B": [[4.1, 6.21, 1.66], [1.27, 0.55, 3.08], [8.04, 2.61, 4.99], [4.92, 1.35, 2.1], [7.18, 6.65, 8.27], [0.5, 1.61, 5.23], [8.31, 8.45, 5.2], [7.48, 4.75, 3.79], [1.21, 1.88, 0.72], [2.43, 6.7, 5.62], [2.41, 5.52, 8.52], [2.95, 0.69, 7.95]], "C": [[2.88, 1.89, 2.9], [7.78, 4.15, 5.22], [6.57, 4.53, 5.99], [2.83, 3.69, 1.19], [6.21, 6.0, 6.08], [8.45, 4.44, 0.38], [6.93, 0.22, 4.88], [6.86, 6.23, 3.65], [5.73, 3.58, 6.42], [0.53, 1.59, 2.06], [2.04, 1.92, 5.38], [3.35, 8.88, 4.47], [7.46, 3.91, 1.41], [5.94, 2.14, 6.12], [0.17, 0.38, 4.14], [5.03, 1.15, 6.53], [3.75, 5.84, 5.78], [7.63, 7.4, 1.78], [4.83, 6.3, 6.76], [3.33, 4.48, 6.4], [3.21, 8.06, 7.65], [4.34, 2.85, 8.17], [7.72, 0.19, 3.66], [4.85, 5.41, 7.91], [8.43, 7.14, 5.88], [5.74, 8.21, 5.01], [2.6, 1.83, 6.83], [5.21, 8.36, 0.66], [1.72, 6.64, 2.95], [4.47, 7.71, 7.02], [3.41, 1.05, 1.78], [2.27, 7.02, 8.2], [1.5, 6.65, 4.43], [2.65, 1.26, 4.14], [2.68, 1.41, 0.46], [3.02, 4.47, 3.32], [5.46, 2.41, 3.11], [2.12, 4.44, 7.35], [8.29, 0.82, 1.41], [6.6, 6.49, 2.23], [5.54, 3.89, 3.03], [0.35, 6.25, 5.23], [7.86, 0.76, 7.9], [6.89, 1.66, 5.28], [5.88, 6.58, 4.74], [8.08, 7.46, 0.36], [4.57, 4.05, 7.27], [0.7, 2.54, 8.22], [3.14, 8.48, 1.82], [8.71, 3.76, 7.98], [5.15, 8.65, 6.3], [4.53, 5.91, 4.45], [6.05, 5.7, 8.77], [2.81, 3.25, 2.51], [2.09, 2.96, 7.75], [5.68, 5.73, 1.38], [0.62, 4.73, 7.05], [2.65, 5.06, 1.04], [5.97, 0.41, 1.54], [0.22, 4.8, 5.58], [7.31, 6.76, 6.77], [1.82, 8.11, 2.35], [0.13, 1.46, 7.35], [3.03, 2.81, 0.04], [4.44, 4.52, 3.86], [7.32, 8.87, 2.23], [4.06, 7.67, 1.29], [5.98, 4.3, 1.68], [2.02, 7.51, 6.83], [4.74, 8.67, 3.99], [4.03, 1.68, 7.3], [2.82, 5.68, 2.4], [0.04, 2.77, 2.96], [8.3, 4.1, 2.65], [8.5, 0.0, 0.13]], "H": [[4.96, 2.24, 4.05], [6.27, 1.16, 0.8], [0.14, 6.92, 0.34], [0.4, 5.71, 7.44], [6.33, 3.97, 3.82], [8.7, 2.03, 6.45], [5.24, 2.64, 8.75], [7.75, 6.81, 3.86], [7.78, 3.46, 7.51], [3.2, 3.74, 5.63], [0.54, 4.39, 0.85], [0.67, 8.85, 8.78], [0.21, 4.8, 2.45], [6.48, 2.07, 3.25], [4.01, 6.57, 3.77], [7.36, 2.86, 1.23], [5.34, 3.74, 1.02], [0.95, 4.27, 4.99], [6.77, 7.72, 6.97], [4.81, 0.15, 8.81], [4.79, 8.0, 3.15], [4.01, 5.62, 8.56], [1.2, 8.19, 6.7], [3.31, 8.86, 5.54], [2.02, 2.98, 5.15], [7.41, 0.15, 7.15], [0.89, 0.73, 7.13], [1.19, 8.04, 1.47], [4.47, 3.84, 4.69], [0.89, 2.98, 3.6], [5.84, 7.69, 0.11], [8.09, 2.27, 3.51], [2.75, 8.03, 4.2], [0.81, 6.25, 2.51], [7.09, 1.46, 8.22], [2.36, 4.59, 4.17], [8.49, 7.17, 2.39], [7.7, 1.62, 1.06], [6.59, 4.77, 8.61], [5.12, 0.71, 3.67], [1.67, 7.52, 0.05], [8.31, 5.49, 0.27]]}}, "density": {"method": "It's an input.", "g_per_cm3": 2.54}, "pressure": {"method": "The static pressure at that density, in r²SCAN+rVV10 by our DFT code.", "known_error": "It was within 1.5 GPa of VASP's in 19 films. It depends on the quench, and isn't a prediction of a deposited film's stress.", "caution": "Some of these results are doubtful; see the notes after them.", "gpa": 23.9, "notes_on_the_results": {"caution": ["At this density the quenched network is strongly compressed, so the values below aren't those of a film that is free of stress."]}}, "thermal_conductivity": {"method": "Calculated by the harmonic theory of Allen and Feldman, in r²SCAN+rVV10 without spin, by our plane-wave PAW DFT code. That relaxed the cell's atoms again at its volume, to 0.003 eV/Å, and found its force constants by perturbation theory, at 500 eV and the k-point (¼, ¼, ¼). They were interpolated to 4×4×4 wavevectors. The long-ranged forces of the Born charges are left out in this cell, where the filled and empty levels at that k-point, which may be a defect's, lie within 0.5 eV, and the levels there are smeared by 0.05 eV. A mode's diffusivity sums its couplings to the others by the heat flux, and we gave that sum's delta function a Gaussian's standard deviation of 2.8 meV, which is four spacings of the lower half of the modes. The modes have Bose–Einstein statistics, and the structure is frozen at every temperature. Anharmonicity, the long free paths of sound waves, any electrons' heat and a film's interfaces are left out.", "known_error": "It failed its check, and can read far too low. For 17 films of silicon nitride, silicon and carbon at room temperature, it gave a median 0.7 of the measured value, and 0.4 to 1.0 for eight in ten. It told them apart no better than one constant does. Hydrogenated silicon came out at a third of the measured value, and a bulk diamond-like carbon at under a tenth. Three carbon films read 0.8 to 1.5 at room temperature, and 0.4 to 0.9 at 100 K.", "cautions": ["Some of these results are doubtful; see the notes after them."], "at_300_k_w_per_m_k": 1.68, "along_x_y_and_z_at_300_k_w_per_m_k": [1.44, 1.98, 1.63], "by_temperature_w_per_m_k": {"100 K": 0.413, "150 K": 0.766, "200 K": 1.11, "250 K": 1.42, "300 K": 1.68, "400 K": 2.09, "500 K": 2.36, "600 K": 2.55}, "notes_on_the_results": {"cautions": ["In this cell, halving or doubling the Gaussian changes the value at 100 K by 25%."]}}, "run_times": ["r²SCAN+rVV10 relaxation, perturbation theory and Allen–Feldman sums in our DFT code (129 atoms): 429 s on 16 vCPUs (AMD EPYC)."]}